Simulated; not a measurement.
{"formula": "Cs2MnSe2", "space_group": "Ibam", "property": "band gap", "method": {"name": "HSE06, without phonons or spin–orbit coupling", "program": "dft", "known_error": "In our tests on eight chalcogenides of divalent manganese, HSE06 missed the measured gap by 0.3 eV on average, and was about 1 eV too narrow in the one oxide."}, "notes": ["Excitations within a partly filled d shell can absorb light far below this gap.", "Coordinates of k are in the reciprocal axes of the conventional cell.", "The remaining notes are on the crystal's structure and ground state.", "r²SCAN+rVV10 can choose the wrong magnetic order, or give one to a crystal that really has none."], "values": {"band_gap_eV": 3.2, "gap_type": "indirect", "valence_top_at": "zone-boundary point k = (0, 0.5, 0.5)", "conduction_bottom_at": "Γ", "least_direct_gap_eV": 3.43, "least_direct_gap_at": "Γ"}, "structure": {"cell": {"a": 7.535, "b": 14.323, "c": 6.596}, "sites": [["Cs", "8j", 0.1612, 0.3512, 0], ["Mn", "4a", 0, 0, 0.25], ["Se", "8j", 0.1796, 0.0972, 0]], "relaxed_in": "r²SCAN+rVV10", "starting_structure": "a measured one from the Crystallography Open Database"}, "ground_state": {"method": "r²SCAN+rVV10", "program": "dft", "energy_above_hull_meV_per_atom": 0, "band_gap_eV": 2.55, "magnetic_order": "antiferromagnetic"}, "run_times": {"this_property": ["HSE06 single point with band energies (10 atoms, 32 k-points, bands at 6 k-points, spin-polarised): 94 s on 16 vCPUs (AMD EPYC)."]}}